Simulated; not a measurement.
{"formula": "ZnSnGe2O6", "space_group": "C2/c", "property": "electric field gradients and quadrupole couplings", "method": {"name": "r²SCAN", "program": "dft", "known_error": "In our tests on 74 crystals, 83 quadrupole couplings of various elements lay typically 10% from the measured ones, and within 25% four times in five, though small ones can be far off."}, "notes": ["The gradients are for atoms at rest. Vzz is the tensor's principal value of largest size. A coupling is the size of eQVzz/h, for the isotope's tabulated quadrupole moment Q (Stone, IAEA, INDC(NDS)-0833, 2021). A site's number counts its element's sites in the structure's order.", "Spin–orbit coupling is left out, which can move the gradients at and beside Sn. In our tests it moved some heavy elements' by next to nothing, and Bi's in Bi₂Se₃ by over half.", "The remaining notes are on the crystal's structure and ground state.", "The gap in r²SCAN is typically 20 to 30% too narrow, by our tests."], "caution": "Some of these results are doubtful; see the notes after them.", "values": {"sites": {"Zn": {"Vzz_1e21_V_per_m2": 10.6, "asymmetry": 0.64, "Vzz_axis": "along b", "isotope": "67Zn", "quadrupole_coupling_size_MHz": 31.4, "highest_NQR_line_MHz": 8.81}, "Sn": {"Vzz_1e21_V_per_m2": -22.4, "asymmetry": 0.45}, "Ge": {"Vzz_1e21_V_per_m2": -6.4, "asymmetry": 0.76, "isotope": "73Ge", "quadrupole_coupling_size_MHz": 30.3, "highest_NQR_line_MHz": 4.81}, "O1": {"Vzz_1e21_V_per_m2": 9.11, "asymmetry": 1.0, "isotope": "17O", "quadrupole_coupling_size_MHz": 5.64, "highest_NQR_line_MHz": 1.49}, "O2": {"Vzz_1e21_V_per_m2": 10.4, "asymmetry": 0.5, "isotope": "17O", "quadrupole_coupling_size_MHz": 6.46, "highest_NQR_line_MHz": 1.86}, "O3": {"Vzz_1e21_V_per_m2": 13.8, "asymmetry": 0.19, "isotope": "17O", "quadrupole_coupling_size_MHz": 8.55, "highest_NQR_line_MHz": 2.55}}}, "structure": {"cell": {"a": 10.976, "b": 10.088, "c": 5.618, "beta": 109.68}, "sites": [["Zn", "4e", 0, 0.2817, 0.25], ["Sn", "4e", 0, 0.8534, 0.25], ["Ge", "8f", 0.2249, 0.4036, 0.7038], ["O", "8f", 0.0854, 0.3047, 0.6101], ["O", "8f", 0.1367, 0.1874, 0.1521], ["O", "8f", 0.2114, 0.5337, 0.9012]], "relaxed_in": "r²SCAN", "starting_structure": "a calculated one from the Materials Project"}, "ground_state": {"method": "r²SCAN", "program": "dft", "energy_above_hull_meV_per_atom": 106, "magnetic_order": "none"}, "notes_on_the_results": {"notes": ["Where the asymmetry is near 1, Vzz's sign and axis say little.", "The remaining notes are on the crystal's structure and ground state.", "The crystal's relaxation moved far from the starting structure.", "Learned potentials relaxed some other structures of this formula and put them higher, and DFT didn't calculate them, so one may still be lower."]}, "run_times": {"this_property": ["r²SCAN single point with electric field gradients (20 atoms, 120 k-points): 11 s on 16 vCPUs (Intel Xeon)."]}}